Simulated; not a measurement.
{"material": "amorphous Nb₆₂La₃₈ oxide", "nominal_atomic_percent": {"La": 12.18, "Nb": 19.87, "O": 67.95}, "how_its_cells_were_made": "The learned potential PET-MAD-S 1.6 cooled 6 melts of about 100 atoms (starting temperature 3700 to 4200 K) at 81 to 93 K/ps, with its pressure corrected to DFT's, to 45% of their starting temperature, and then to 300 K in a few ps. VASP, in r²SCAN+rVV10 without spin, then relaxed each glass's atoms and volume at 0 K. Springs kept the hot anions from pairing. So fast a quench leaves more disorder than a real glass has, and the composition may really crystallise or unmix.", "cell": "Number 3 of 6. One cell's values scatter about the glass's.", "atoms_in_the_cell": {"La": 12, "Nb": 20, "O": 68}, "structure": {"method": "A learned potential's quench, last relaxed in r²SCAN+rVV10 by our DFT code.", "cubic_cell_side_angstrom": 11.49, "positions_angstrom": {"La": [[8.31, 10.96, 4.91], [2.25, 6.82, 3.08], [8.53, 7.38, 7.72], [6.53, 9.6, 10.85], [0.99, 7.4, 7.87], [5.22, 1.54, 6.02], [1.96, 1.3, 0.54], [5.99, 0.74, 2.25], [2.12, 10.87, 8.96], [8.04, 3.7, 0.02], [8.12, 3.44, 4.38], [10.83, 2.79, 8.84]], "Nb": [[1.54, 1.99, 6.31], [0.05, 3.18, 3.28], [5.83, 5.8, 2.64], [10.91, 5.97, 5.35], [2.76, 10.59, 3.74], [10.95, 9.45, 1.97], [9.47, 1.31, 1.9], [10.19, 5.63, 1.87], [7.54, 3.55, 7.74], [9.75, 7.55, 10.98], [1.23, 5.27, 11.05], [10.29, 11.23, 10.68], [10.48, 10.89, 7.6], [8.54, 7.68, 3.52], [5.33, 8.89, 3.06], [0.22, 9.59, 5.13], [5.29, 1.46, 9.91], [5.37, 9.85, 7.61], [4.39, 3.99, 0.65], [2.67, 8.61, 11.48]], "O": [[1.57, 5.68, 9.35], [6.17, 1.97, 8.29], [0.63, 10.5, 3.33], [8.58, 10.69, 10.54], [6.29, 10.95, 6.43], [9.51, 1.57, 11.49], [3.19, 2.1, 7.03], [5.98, 9.94, 1.67], [10.5, 7.33, 9.31], [4.38, 2.45, 1.56], [6.17, 0.66, 11.32], [9.94, 1.9, 3.72], [0.42, 0.95, 10.32], [4.45, 8.54, 11.18], [10.77, 11.23, 1.19], [7.23, 8.98, 4.2], [8.48, 11.33, 2.46], [8.52, 3.21, 9.39], [10.53, 5.85, 7.14], [1.24, 6.03, 5.27], [6.87, 1.29, 4.38], [10.63, 11.21, 5.62], [9.7, 0.68, 8.7], [6.45, 3.4, 6.14], [8.37, 5.79, 2.85], [7.45, 5.36, 7.96], [5.25, 10.94, 9.15], [10.65, 9.24, 11.42], [4.71, 7.1, 3.71], [10.42, 4.31, 4.51], [9.05, 9.78, 7.18], [5.47, 3.28, 10.62], [1.95, 8.85, 4.64], [3.09, 0.29, 2.41], [10.7, 6.76, 3.39], [1.41, 2.63, 4.41], [11.2, 10.16, 9.22], [2.37, 0.17, 5.19], [6.35, 8.43, 8.19], [3.46, 1.29, 10.02], [9.43, 8.06, 1.66], [0.99, 8.53, 1.69], [0.63, 0.86, 7.55], [0.74, 9.79, 7.01], [6.76, 7.54, 2.33], [9.02, 3.11, 6.74], [7.76, 2.31, 1.94], [2.4, 6.7, 0.51], [9.01, 5.83, 0.25], [2.28, 10.48, 11.41], [0.14, 1.99, 1.86], [3.5, 8.94, 2.37], [4.75, 10.38, 4.15], [11.33, 6.45, 0.44], [6.11, 5.01, 0.9], [11.41, 4.0, 10.81], [8.1, 7.9, 10.26], [6.12, 4.51, 3.8], [11.06, 7.98, 5.8], [8.78, 6.88, 5.2], [9.81, 3.81, 1.87], [3.98, 5.21, 2.13], [0.64, 4.79, 2.37], [9.98, 9.25, 3.79], [2.62, 3.91, 11.46], [0.71, 3.44, 6.98], [3.59, 9.61, 7.34], [2.06, 8.5, 9.71]]}}, "density": {"method": "The volume that VASP's r²SCAN+rVV10 gave after the learned potential's quench.", "known_error": "It was 4% from the measured density (root mean square) in 45 oxide glasses and dense films.", "g_per_cm3": 5.05}, "thermal_conductivity": {"method": "Calculated by the harmonic theory of Allen and Feldman, in r²SCAN+rVV10 without spin, by our plane-wave PAW DFT code. That relaxed the cell's atoms again at its volume, to 0.003 eV/Å, and found its force constants by perturbation theory, at 500 eV and Γ. They were interpolated to 4×4×4 wavevectors, with the long-ranged forces of the Born charges. A mode's diffusivity sums its couplings to the others by the heat flux, and we gave that sum's delta function a Gaussian's standard deviation of 1 meV, which is four spacings of the lower half of the modes. The modes have Bose–Einstein statistics, and the structure is frozen at every temperature. Anharmonicity, the long free paths of sound waves, any electrons' heat and a film's interfaces are left out.", "known_error": "It usually reads low, and it failed its check on films. For about 55 bulk oxide glasses at room temperature, it gave a median 0.8 of the measured value, and 0.65 to 1.1 for eight in ten. About a quarter of those were measured as diffusivities, which we multiplied by our own heat capacities. For 19 oxide and nitride films the median was 0.8 too, but that range was 0.5 to 1.6, and it predicted the changes between one laboratory's films no better than assuming none. In–Zn and In–Ga–Zn oxides read 0.45 to 0.75, and no oxide of Hf or Zr could be checked. Other temperatures are nearly unchecked, and the cold values can be much lower still, as Si₃N₄'s was at 100 K.", "cautions": ["Some of these results are doubtful; see the notes after them."], "at_300_k_w_per_m_k": 0.661, "along_x_y_and_z_at_300_k_w_per_m_k": [0.624, 0.66, 0.699], "by_temperature_w_per_m_k": {"100 K": 0.346, "150 K": 0.463, "200 K": 0.55, "250 K": 0.614, "300 K": 0.661, "400 K": 0.722, "500 K": 0.757, "600 K": 0.778}, "notes_on_the_results": {"cautions": ["In this cell, some interpolated modes away from Γ are imaginary, and are left out."]}}, "dielectric_response": {"method": "Perturbation theory in r²SCAN+rVV10 by our DFT code, on a shifted 2×2×2 mesh, with the ions' part from the harmonic modes at Γ. One soft mode can dominate that part in a cell.", "known_error": "These weren't themselves checked against measurements. In 356 oxide cells both constants were a median 2% above those of a method in VASP, whose static constant erred by about 25% against measured oxides. That one was 1.6 to 1.8 times too high for five of nine films with much La or Zr, and only 0.4 to 0.6 of the four highest measured constants, those of Nb₂O₅, SrTa₂O₆, LaLuO₃ and a bismuth borate.", "electronic_dielectric_constant": 4.19, "static_dielectric_constant": 22.0, "mean_born_charges_e": {"La": 4.46, "Nb": 5.36, "O": -2.36}}, "run_times": ["r²SCAN+rVV10 relaxation, perturbation theory with a field and Allen–Feldman sums in our DFT code (100 atoms): 700 s on 16 vCPUs (AMD EPYC)."]}